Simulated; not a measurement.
{"formula": "NaBa2TcH6", "space_group": "Fm-3m", "property": "refractive index and optical absorption", "method": {"name": "r²SCAN by independent particles, moved to HSE06's gap, without excitons, local fields, phonons or spin–orbit coupling", "program": "dft", "known_error": "In our tests on 54 crystals with direct gaps over 1.2 eV, it missed the refractive index measured below the gap by 3% on average, while Abbe numbers were about a quarter too high, and absorption near the edge was often only half the measured."}, "notes": ["The onsets share the error of HSE06's gap. In our tests on 150 semiconductors to which it gave 1 to 4 eV, HSE06 missed the measured gap by 0.3 eV on average, and was up to about 1 eV too narrow in ionic ones.", "The remaining notes are on the crystal's structure and ground state.", "The gap in r²SCAN is typically 20 to 30% too narrow, by our tests."], "caution": "Some of these results are doubtful; see the notes after them.", "values": {"refractive_index_at_long_wavelengths": 2.25, "electronic_permittivity": 5.07, "refractive_index_at_589_nm": 2.4, "abbe_number": null, "onset_of_direct_absorption_at_1_per_μm_eV": 2.6, "onset_above_band_gap_eV": 0.46, "onset_of_direct_absorption_at_10_per_μm_eV": 2.96, "direct_absorption_at_589_nm_per_μm": 0, "efficiency_of_an_ideal_solar_cell_0.5_μm_thick_by_direct_absorption_percent": 9.0}, "structure": {"cell": {"a": 8.166}, "sites": [["Na", "4a", 0, 0, 0], ["Ba", "8c", 0.25, 0.25, 0.25], ["Tc", "4b", 0.5, 0.5, 0.5], ["H", "24e", 0.2766, 0, 0]], "relaxed_in": "r²SCAN", "starting_structure": "a calculated one from the Open Quantum Materials Database"}, "ground_state": {"method": "r²SCAN", "program": "dft", "energy_above_hull_meV_per_atom": 0, "magnetic_order": "none"}, "notes_on_the_results": {"notes": ["Every transition is moved up by 0.87 eV, which makes the least direct gap 2.43 eV, as in HSE06. The band gap in HSE06 is 2.14 eV, and without phonons nothing is absorbed between the two.", "The transition across r²SCAN's least direct gap, at X, is forbidden or nearly so: its Kane energy 2|p|²/m is under 0.01 eV. The first transition at that point whose mean Kane energy is 1 eV or more lies 2.17 eV higher.", "Up to 9 eV, the mean ε₂, smoothed by 0.1 eV, has peaks of 3.9 at 4.9 eV, 7.3 at 6.6 eV and 7.8 at 8.3 eV.", "The index rises by 0.2027 from 656 to 486 nm, for an Abbe number of 6.9, which doesn't count, since the crystal absorbs at or near those wavelengths.", "Sunlight (AM1.5G) offers 11.6 mA/cm² above the band gap of 2.14 eV, of which a film 500 nm thick on a mirror, with no reflection at its front, absorbs 5.4 by direct transitions. With only the radiative loss of a perfect absorber with that gap, a film's efficiency would be 9.0%."]}, "run_times": {"this_property": ["HSE06 single point with band energies, 2 runs (10 atoms, 5×5×5 k-mesh): 7 s (bands at 3 k-points) and 19 s (bands at 1 k-point) on 16 vCPUs.", "r²SCAN single point with independent-particle optics (10 atoms, 5×5×5 k-mesh, 71 bands, k·p interpolation between the k-points): 13 s on 4 vCPUs (Intel Xeon).", "r²SCAN single point with independent-particle optics (10 atoms, 5×5×5 k-mesh, 1 k-point for the optics, 30 empty bands): 4 s on 4 vCPUs (Intel Xeon).", "Together these used 8.1 vCPU-minutes."]}}